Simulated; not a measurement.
{"property": "hyperfine couplings of a paramagnetic defect, as ESR and ENDOR would see them", "host": "monoclinic HfO₂", "formula": "HfO2", "defect": "Sc on a site of Hf next to Y on a site of Hf", "symbol": "Sc_Hf–Y_Hf", "charge": -1, "spin_S": "1/2", "method": "Every coupling is calculated by DFT, and not measured, in the plane-wave PAW program VASP 6.6.1 (a patched build), with the tensors as in Szász, Hornos, Marsman and Gali (Phys. Rev. B 88, 075202). Each is under its method's name: the screened hybrid HSE06; DD-PBE0, an unscreened hybrid with a share of 1/ε∞ = 0.22 of exact exchange (with ε∞ from r²SCAN in our DFT code); the meta-GGA r²SCAN; or the GGA PBEsol. With less exact exchange a trapped carrier tends to spread further. The cell has 144 sites, on r²SCAN's lattice from our DFT code, with the Γ point alone, a cutoff of 400 eV and the PAW files Hf_sv, O, Sc_sv and Y_sv. The starting structure and the spin came from an earlier search over sites, shapes and spins, in r²SCAN and HSE06 in our DFT code. HSE06 relaxed it at that spin, aiming at forces under 0.05 eV/Å. Each method was then made self-consistent at that one structure and spin, from HSE06's orbitals. The contact term includes VASP's perturbative term for the core's polarisation at O and Sc, which VASP finds with a GGA's potential in every method. It leaves out the frozen core's polarisation at Hf and Y. No quadrupole coupling is given for Hf, as the field gradient there depends too much on the PAW file or on spin–orbit coupling. The calculation is scalar-relativistic, with no spin–orbit coupling, and so has no g shift and no orbital term. It has no vibrations either. Nuclear spins, moments and abundances are from EasySpin's table, after Stone (IAEA INDC(NDS)-0658 and 0650).", "lab_check": "For nuclei other than transition-metal guests' own, the method passed its check against 73 measured couplings of 45 centres: HSE06's median error in a coupling's size was 7%, with 65 within 30%. DD-PBE0's was 7%, r²SCAN's 10% and PBEsol's 19%. HSE06's median error in 16 measured quadrupole couplings' sizes was 8%, and 58 of 71 centres had the point group of their source's model. Signs weren't checked, and many of the measured values were read from abstracts or from others' tables. Another 8 measured centres have no finished calculation.", "known_error": "In tests in HSE06 on a few centres, the largest coupling of the atom with the most spin changed by up to 7% in a cell twice as large (5 centres, in SiC, AlN, Si₃N₄ and HfO₂), by up to 3% with a higher cutoff and finer grids (9 centres), and by under 1% when relaxed further (10). In the first two of those tests, weaker couplings changed by up to 11% and 6%. All of those were at the Γ point. For five more centres in smaller cells of InGaZnO₄, In₂O₃ and ZnO, three of them at a mean-value point, the higher cutoff and finer grids changed none by over 4%. In narrower gaps the spin reaches further, and the errors are larger: for Se⁺ in Si, in PBEsol, 512 sites on a mesh changed the nearest Si's coupling by about 20%, and a weaker one by over a factor of two. Each PAW file was tested on a few small radicals or free ions, against all-electron X2C in PySCF in the same functional, with the coupling's operator by our own code. Each isotope below has VASP's error in a for the worst test with s-like spin, and for the worst with pure p or d spin, whose a comes from polarisation alone, where there was such a test. Those errors are percentages of the all-electron HSE06 value, and a positive one lies on the side away from zero. With p or d spin, much of r²SCAN's and PBEsol's difference from HSE06 in a is this error in the core's treatment, so b and the atoms' spins compare the functionals more fairly. The field gradients weren't tested in that way. Quadrupole couplings of B, Zn, Ga, Ge and In may be somewhat off. Searching 61 defects again, with three times the random moves, found a lower state at 7 of their 183 stable charges (4%).", "definitions": "Couplings are for H = S·A·I, with the state's whole spin S, and include the sign of the isotope's magnetic moment. The isotropic part a is the contact term. The axial part b is half of the dipolar principal value of largest size, so an axial tensor has a + 2b along its axis and a − b across it. At g = 2, 28.0 MHz splits a line by 1 mT. Vzz is the electric field gradient's principal value of largest size, and η is |Vxx − Vyy|/|Vzz|. In the methods other than HSE06, b and Vzz are from the principal values whose axes lie nearest to HSE06's. An atom's spin is the net spin, in electrons, of all the space that is nearer to it than to any other atom, so a vacancy's is shared among its neighbours. The parts by angular momentum are those within its PAW sphere, which misses much of a diffuse orbital and can take in some of a neighbour's. Places are in Å from the defect's middle. They and the axes are in the Cartesian frame of the primitive cell below. A small v is a vacancy.", "notes": ["In the search this charge was never the lowest, at any Fermi level in the gap, so it would be seen only out of equilibrium, as after light or irradiation."], "structure_in_HSE06": {"in_words": "One Sc lies on a 7-fold site of Hf, with 7 O at 2.06 to 2.26 Å. One Y lies on a 7-fold site of Hf, with 7 O at 2.18 to 2.37 Å. Those two atoms are 4.03 Å apart.", "atoms_as_element_x_y_z_spin": ["Sc -0.28 1.51 1.30 -0.01", "Y 0.28 -1.51 -1.30 0.00", "O 1.05 2.90 0.56 0.04", "O -1.78 2.61 2.31 0.00", "O -0.92 0.06 -0.10 0.00", "O 1.51 0.33 1.57 0.81", "O 2.13 -0.42 -0.94 0.03", "O 1.48 -3.17 -2.05 0.00", "O 0.60 2.12 3.22 0.00", "O -0.44 -0.02 -2.81 0.00", "O -1.33 2.57 -0.36 0.00", "O -1.27 -0.12 2.52 0.01", "O -1.34 -2.74 -0.26 0.00", "O 1.07 -2.19 0.74 0.06", "O -0.90 -2.66 -3.00 0.00"]}, "spin_on_all_atoms_by_element": {"HSE06": {"Hf": -0.03, "O": 1.04, "Sc": -0.01, "Y": 0.0}, "DD-PBE0": {"Hf": -0.03, "O": 1.04, "Sc": -0.01, "Y": 0.0}, "r²SCAN": {"Hf": -0.04, "O": 1.05, "Sc": -0.01, "Y": 0.0}, "PBEsol": {"Hf": -0.04, "O": 1.05, "Sc": -0.01, "Y": 0.0}}, "isotopes": {"⁴⁵Sc": {"I": "7/2", "γ/2π_MHz/T": 10.359, "Q_barn": -0.22, "natural_abundance_percent": 100.0, "tests_on_radicals": {"with pure d spin": {"all_electron_a_in_HSE06_MHz": -230, "VASP's_error_percent": {"HSE06": 3, "r²SCAN": -24, "PBEsol": 4}}, "with s-like spin": {"all_electron_a_in_HSE06_MHz": 1569, "VASP's_error_percent": {"HSE06": -4, "r²SCAN": 1, "PBEsol": -4}}, "VASP's_error_in_b_in_HSE06_percent": 13}}, "⁸⁹Y": {"I": "1/2", "γ/2π_MHz/T": -2.095, "natural_abundance_percent": 100.0, "tests_on_radicals": {"with pure d spin": "none", "with s-like spin": {"all_electron_a_in_HSE06_MHz": -782, "VASP's_error_percent": {"HSE06": 3, "r²SCAN": 4, "PBEsol": 3}}, "VASP's_error_in_b_in_HSE06_percent": 8}}, "¹⁷O": {"I": "5/2", "γ/2π_MHz/T": -5.774, "Q_barn": -0.0256, "natural_abundance_percent": 0.038, "tests_on_radicals": {"with s-like spin": {"all_electron_a_in_HSE06_MHz": -275, "VASP's_error_percent": {"HSE06": 3, "r²SCAN": 15, "PBEsol": 6}}, "with pure p spin": {"all_electron_a_in_HSE06_MHz": -58.8, "VASP's_error_percent": {"HSE06": 5, "r²SCAN": 69, "PBEsol": 19}}, "VASP's_error_in_b_in_HSE06_percent": 2}}, "¹⁷⁷Hf": {"I": "7/2", "γ/2π_MHz/T": 1.728, "Q_barn": 3.37, "natural_abundance_percent": 18.6, "tests_on_radicals": {"with pure d spin": "none", "with s-like spin": {"all_electron_a_in_HSE06_MHz": 511, "VASP's_error_percent": {"HSE06": 10, "r²SCAN": 10, "PBEsol": 12}}, "VASP's_error_in_b_in_HSE06_percent": -7}}}, "about_the_shells": "No symmetry was imposed on the runs. The approximate point group has those of the crystal's operations that keep the nearby atoms within 0.07 Å (0.2 Å in a flexible network, if its bonds match), and the main spins and their couplings within 15%, in HSE06 or on a mesh if one was run. Spins and tensors are averaged over it, since the supercell and its k-point often have less symmetry than the defect. Where they split like nuclei by more than that, the group found is too low. A shell is the nuclei of one element that lie about as far from the defect's middle and whose principal values match within about 5% of the largest, by symmetry or by chance. Its values are their mean, and its place, neighbours and axis are those of one of them. Only the defect's own atoms, those with the most spin and the most strongly coupled are given, and none that lies nearly as close to the defect's image in the next cell. The values are for one frozen structure, whose spin can be gathered on fewer atoms than ESR finds. A real centre that hops or tunnels between like distortions shows their average, and one on another of the host's sites may differ.", "approximate_point_group": "C1", "shells": [{"nucleus": "⁴⁵Sc", "count": 1, "role": "the defect's own", "place_Å": "-0.28 1.51 1.30", "from_the_nearest_atom_with_the_most_spin_Å": 2.15, "neighbours": "7 O at 2.06 to 2.26 Å", "spin_on_each_atom": {"HSE06": -0.011, "DD-PBE0": -0.011, "r²SCAN": -0.012, "PBEsol": -0.01}, "spin_in_its_sphere_in_HSE06": {"s": -0.001, "p": -0.002, "d": -0.011}, "isotropic_a_MHz": {"HSE06": -13.0, "DD-PBE0": -12.5, "r²SCAN": -14.5, "PBEsol": -8.6}, "core's_part_of_a_in_HSE06_MHz": 1.54, "axial_b_MHz": {"HSE06": 0.42, "DD-PBE0": 0.42, "r²SCAN": 0.36, "PBEsol": 0.26}, "principal_values_in_HSE06_MHz": [-13.6, -13.1, -12.1], "axis_of_b_in_HSE06": "0.78 -0.21 0.59", "quadrupole_coupling_eQVzz/h_MHz": {"HSE06": 7.93, "DD-PBE0": 7.81, "r²SCAN": 6.94, "PBEsol": 5.73}, "η_in_HSE06": 0.25}, {"nucleus": "⁸⁹Y", "count": 1, "role": "the defect's own", "place_Å": "0.28 -1.51 -1.30", "from_the_nearest_atom_with_the_most_spin_Å": 3.63, "neighbours": "7 O at 2.18 to 2.37 Å", "spin_on_each_atom": {"HSE06": -0.001, "DD-PBE0": -0.001, "r²SCAN": -0.001, "PBEsol": -0.001}, "spin_in_its_sphere_in_HSE06": {"d": -0.001}, "isotropic_a_MHz": {"HSE06": 0.54, "DD-PBE0": 0.59, "r²SCAN": 0.87, "PBEsol": 0.99}, "axial_b_MHz": {"HSE06": 0.06, "DD-PBE0": 0.06, "r²SCAN": 0.06, "PBEsol": 0.06}, "principal_values_in_HSE06_MHz": [0.66, 0.51, 0.46], "axis_of_b_in_HSE06": "0.83 -0.54 -0.12"}, {"nucleus": "¹⁷O", "count": 1, "role": "the one with the most spin in HSE06", "place_Å": "1.51 0.33 1.57", "neighbours": "1 Sc at 2.15 Å and 2 Hf at 2.17 to 2.22 Å", "spin_on_each_atom": {"HSE06": 0.812, "DD-PBE0": 0.791, "r²SCAN": 0.669, "PBEsol": 0.488}, "spin_in_its_sphere_in_HSE06": {"s": 0.011, "p": 0.649}, "isotropic_a_MHz": {"HSE06": -44.5, "DD-PBE0": -41.6, "r²SCAN": -78.9, "PBEsol": -18.2}, "core's_part_of_a_in_HSE06_MHz": 102, "axial_b_MHz": {"HSE06": -120, "DD-PBE0": -118, "r²SCAN": -101, "PBEsol": -71.4}, "principal_values_in_HSE06_MHz": [-285, 76.3, 75.7], "axis_of_b_in_HSE06": "0.50 0.70 -0.51", "quadrupole_coupling_eQVzz/h_MHz": {"HSE06": -14.2, "DD-PBE0": -13.9, "r²SCAN": -11.5, "PBEsol": -7.68}, "η_in_HSE06": 0.1}, {"nucleus": "¹⁷O", "count": 1, "place_Å": "1.07 -2.19 0.74", "from_the_nearest_atom_with_the_most_spin_Å": 2.7, "neighbours": "2 Hf at 2.02 to 2.04 Å and 1 Y at 2.29 Å", "spin_on_each_atom": {"HSE06": 0.058, "DD-PBE0": 0.063, "r²SCAN": 0.081, "PBEsol": 0.089}, "spin_in_its_sphere_in_HSE06": {"s": 0.002, "p": 0.052}, "isotropic_a_MHz": {"HSE06": -9.05, "DD-PBE0": -8.83, "r²SCAN": -13.3, "PBEsol": -6.41}, "core's_part_of_a_in_HSE06_MHz": 8.42, "axial_b_MHz": {"HSE06": -10.0, "DD-PBE0": -10.7, "r²SCAN": -13.3, "PBEsol": -13.7}, "principal_values_in_HSE06_MHz": [-29.1, 1.06, 0.86], "axis_of_b_in_HSE06": "-0.22 0.81 0.54", "quadrupole_coupling_eQVzz/h_MHz": {"HSE06": 1.78, "DD-PBE0": 1.82, "r²SCAN": 1.98, "PBEsol": 1.83}, "η_in_HSE06": 0.4}, {"nucleus": "¹⁷O", "count": 1, "place_Å": "1.15 -0.50 4.12", "from_the_nearest_atom_with_the_most_spin_Å": 2.7, "neighbours": "3 Hf at 2.04 to 2.18 Å", "spin_on_each_atom": {"HSE06": 0.05, "DD-PBE0": 0.053, "r²SCAN": 0.065, "PBEsol": 0.071}, "spin_in_its_sphere_in_HSE06": {"s": 0.002, "p": 0.046}, "isotropic_a_MHz": {"HSE06": -10.3, "DD-PBE0": -9.95, "r²SCAN": -12.8, "PBEsol": -6.51}, "core's_part_of_a_in_HSE06_MHz": 7.46, "axial_b_MHz": {"HSE06": -8.95, "DD-PBE0": -9.36, "r²SCAN": -11.0, "PBEsol": -11.1}, "principal_values_in_HSE06_MHz": [-28.2, -1.61, -1.19], "axis_of_b_in_HSE06": "-0.19 0.06 0.98", "quadrupole_coupling_eQVzz/h_MHz": {"HSE06": -1.5, "DD-PBE0": -1.53, "r²SCAN": -1.57, "PBEsol": -1.41}, "η_in_HSE06": 0.95}, {"nucleus": "¹⁷O", "count": 1, "place_Å": "1.05 2.90 0.56", "from_the_nearest_atom_with_the_most_spin_Å": 2.8, "neighbours": "2 Hf at 2.03 to 2.12 Å and 1 Sc at 2.06 Å", "spin_on_each_atom": {"HSE06": 0.043, "DD-PBE0": 0.048, "r²SCAN": 0.068, "PBEsol": 0.081}, "spin_in_its_sphere_in_HSE06": {"s": 0.001, "p": 0.039}, "isotropic_a_MHz": {"HSE06": -7.7, "DD-PBE0": -7.5, "r²SCAN": -11.4, "PBEsol": -5.13}, "core's_part_of_a_in_HSE06_MHz": 6.36, "axial_b_MHz": {"HSE06": -7.64, "DD-PBE0": -8.25, "r²SCAN": -11.2, "PBEsol": -12.3}, "principal_values_in_HSE06_MHz": [-23.0, -0.24, 0.11], "axis_of_b_in_HSE06": "-0.39 0.92 -0.03", "quadrupole_coupling_eQVzz/h_MHz": {"HSE06": -0.91, "DD-PBE0": -0.97, "r²SCAN": -1.2, "PBEsol": -1.28}, "η_in_HSE06": 0.75}, {"nucleus": "¹⁷⁷Hf", "count": 1, "place_Å": "2.83 -1.22 0.84", "from_the_nearest_atom_with_the_most_spin_Å": 2.17, "neighbours": "7 O at 2.02 to 2.21 Å", "spin_on_each_atom": {"HSE06": -0.014, "DD-PBE0": -0.014, "r²SCAN": -0.015, "PBEsol": -0.011}, "spin_in_its_sphere_in_HSE06": {"s": -0.001, "p": -0.001, "d": -0.014}, "isotropic_a_MHz": {"HSE06": -17.6, "DD-PBE0": -17.2, "r²SCAN": -17.0, "PBEsol": -13.2}, "axial_b_MHz": {"HSE06": -0.75, "DD-PBE0": -0.71, "r²SCAN": -0.57, "PBEsol": -0.34}, "principal_values_in_HSE06_MHz": [-19.1, -17.2, -16.4], "axis_of_b_in_HSE06": "-0.60 0.72 0.36"}, {"nucleus": "¹⁷⁷Hf", "count": 1, "place_Å": "2.31 1.07 3.51", "from_the_nearest_atom_with_the_most_spin_Å": 2.22, "neighbours": "7 O at 2.03 to 2.22 Å", "spin_on_each_atom": {"HSE06": -0.011, "DD-PBE0": -0.011, "r²SCAN": -0.011, "PBEsol": -0.009}, "spin_in_its_sphere_in_HSE06": {"p": -0.001, "d": -0.011}, "isotropic_a_MHz": {"HSE06": -14.7, "DD-PBE0": -14.3, "r²SCAN": -14.1, "PBEsol": -11.0}, "axial_b_MHz": {"HSE06": -0.67, "DD-PBE0": -0.64, "r²SCAN": -0.57, "PBEsol": -0.36}, "principal_values_in_HSE06_MHz": [-16.1, -14.5, -13.7], "axis_of_b_in_HSE06": "0.40 0.47 0.79"}], "agreement_between_methods": {"about": "Each is against HSE06. The overlap is 1 − Σ|s − s′|/Σ(|s| + |s′|) over all atoms, and is 1 where their spins are the same. The counts and the mean are over the shells above that have a principal value of 5 MHz or more in HSE06, and the mean is of the changes' sizes, in the principal value whose axis lies nearest to that of HSE06's largest. DD-PBE0 has nearly HSE06's share of exact exchange in this host, so their agreement is little test.", "DD-PBE0": {"overlap_of_the_atoms'_spins": 0.98, "shells_with_the_same_sign_of_a": "7 of 7", "same_strongest_shell": true, "mean_change_in_the_largest_principal_value_percent": 3}, "r²SCAN": {"overlap_of_the_atoms'_spins": 0.86, "shells_with_the_same_sign_of_a": "7 of 7", "same_strongest_shell": true, "mean_change_in_the_largest_principal_value_percent": 19}, "PBEsol": {"overlap_of_the_atoms'_spins": 0.69, "shells_with_the_same_sign_of_a": "7 of 7", "same_strongest_shell": true, "mean_change_in_the_largest_principal_value_percent": 26}}, "host_crystal": {"space_group": "P2_1/c", "primitive_cell_Å": ["5.1136 0.0000 -0.0068", "0.0000 5.1816 0.0000", "-0.8647 0.0000 5.2237"], "supercell_matrix": [[-1, 2, -1], [1, 2, 1], [2, -1, -1]], "nearest_image_Å": 12.4}, "run_times": ["a rough start in PBEsol or PBEsol+U, an HSE06 relaxation, and the couplings in HSE06 and then in the three other methods, in VASP (144 atoms): 9,702 s on 16 vCPUs (AMD EPYC)."]}